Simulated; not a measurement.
{"material": "Bi(0001) on HfSi₂(111) (C49 structure)", "family": "metal films on silicides and a germanide", "design": {"metal": "Bi(0001)", "substrate": "HfSi2(111)"}, "interface": "Bi(0001) on HfSi₂(111) (C49 structure)", "metal_structure": "α-arsenic", "model": "A clean film on a clean face, at 0 K. It is strained to a common cell with at least six of its atoms to a layer, and never to a smaller one or a multiple of that, even where the two lattices match, so it usually meets the face at many different sites. The work of adhesion is the work to part them, or twice the metal's surface energy if that is less. The contact angle follows from it by the Young–Dupré equation.", "method": "r²SCAN+rVV10 with PAW at 450 eV, in the DFT code. The learned potential PET-MAD searched for the face's reconstruction and the film's placing, and DFT relaxed the lowest that it found, with the ceramic's lower half held and the film's outer layers rigid. There is no dipole correction. Each material's crystal and surface energy, and an insulator's band edges, were calculated once beforehand, and aren't among this design's timed runs.", "check_against_measurements": {"summary": "No measurement of wetting was found for these crystals, so the values are unchecked. On insulating oxides and halides, the same method's changes were 0.73 J/m² off, against 0.84 for predicting none.", "properties": {}}, "known_limit": "The work to part is the strained film's, while the metal's surface energy is the unstrained one. The contact angle, the cap on the work of adhesion and any interface energy therefore mix the two, and may be biased where the strain changes the film's area by over 5%, as it does in this cell. The size of that bias wasn't calculated.", "warnings": ["To fit the cell, the film is strained by over 7% in one direction, far more than a thick film would hold. The work to part is that strained film's, while the metal's surface energy, which sets the contact angle and caps the work of adhesion, is the unstrained one.", "There is no spin–orbit coupling, which weakens the bonds of metallic bismuth, and lowers the conduction edge of a compound of lead or bismuth."], "work_of_adhesion_J_per_m2": 0.62, "work_to_part_J_per_m2": 0.76, "work_to_part_before_sides_relax_J_per_m2": 0.85, "work_to_part_by_PET_MAD_J_per_m2": 0.44, "given_back_as_sides_relax_J_per_m2": {"film": 0.05, "ceramic": 0.04}, "contact_angle_degrees": 0, "metal_surface_energy_J_per_m2": 0.31, "ceramic_surface_energy_mean_of_both_faces_J_per_m2": 1.94, "first_layer_above_highest_ceramic_atom_angstrom": 2.37, "first_layer_to_nearest_ceramic_atom": {"Bi–Si": {"least_angstrom": 2.82, "mean_angstrom": 3.16, "film_atoms": 7, "film_atoms_near_the_least": 4, "near_means_within_angstrom": 0.35}, "Bi–Hf": {"least_angstrom": 3.13, "mean_angstrom": 3.87, "film_atoms": 7, "film_atoms_near_the_least": 2, "near_means_within_angstrom": 0.35}}, "in_the_top_angstrom_of_a_cell_of_the_bare_face": "3 Si and 1 Hf", "area_angstrom2": 114.0, "film_principal_strains": [-0.0059, -0.074], "angle_as_laid_between_film_shortest_in_plane_bond_and_face_shortest_repeat_degrees": 14.0, "k_mesh": [4, 2, 1], "crystals": ["HfSi₂ is indexed in Cmcm, with a = 3.652 Å, b = 14.527 Å, c = 3.636 Å, as DFT relaxed it. It started from the Crystallography Open Database's entry 1538646, which PET-MAD relaxed first.", "Bi is indexed in R-3m, with a = 4.521 Å, c = 12.034 Å, as DFT relaxed it. It started from the Crystallography Open Database's entry 9009658, which PET-MAD relaxed first."], "structure_relaxed_by_PET_MAD": {"cell_angstrom": [[-7.489, 0.0, 0.0], [-2.671, -15.226, 0.0], [0.0, 0.0, 33.026]], "elements": ["Si", "Si", "Si", "Hf", "Hf", "Hf", "Hf", "Hf", "Hf", "Si", "Si", "Si", "Si", "Si", "Si", "Si", "Si", "Si", "Si", "Si", "Si", "Hf", "Hf", "Hf", "Hf", "Hf", "Hf", "Si", "Si", "Si", "Si", "Si", "Si", "Si", "Si", "Si", "Si", "Si", "Si", "Hf", "Hf", "Hf", "Hf", "Hf", "Hf", "Si", "Si", "Si", "Si", "Si", "Si", "Si", "Si", "Si", "Si", "Si", "Si", "Hf", "Hf", "Hf", "Hf", "Hf", "Hf", "Si", "Si", "Si", "Si", "Si", "Si", "Si", "Si", "Si", "Bi", "Bi", "Bi", "Bi", "Bi", "Bi", "Bi", "Bi", "Bi", "Bi", "Bi", "Bi", "Bi", "Bi", "Bi", "Bi", "Bi", "Bi", "Bi", "Bi", "Bi", "Bi", "Bi", "Bi", "Bi", "Bi", "Bi", "Bi", "Bi", "Bi", "Bi", "Bi", "Bi", "Bi", "Bi", "Bi", "Bi", "Bi", "Bi", "Bi", "Bi", "Bi"], "positions_angstrom": [[-1.047, -5.669, 5.5], [-0.157, -0.594, 5.5], [-1.937, -10.744, 5.5], [-2.273, -8.102, 5.962], [-1.383, -3.026, 5.962], [-3.164, -13.177, 5.962], [-6.96, -9.94, 6.672], [-6.069, -4.864, 6.672], [-7.85, -15.015, 6.672], [-7.152, -7.3, 6.435], [-6.262, -2.225, 6.435], [-8.042, -12.376, 6.435], [-3.959, -6.479, 7.382], [-3.069, -1.404, 7.382], [-4.849, -11.555, 7.382], [-4.429, -9.022, 7.366], [-3.539, -3.947, 7.366], [-5.32, -14.098, 7.366], [-8.587, -8.275, 8.247], [-7.697, -3.2, 8.247], [-9.478, -13.35, 8.247], [-1.446, -5.623, 8.323], [-0.556, -0.548, 8.323], [-2.336, -10.699, 8.323], [-6.022, -7.407, 9.064], [-5.132, -2.331, 9.064], [-6.912, -12.482, 9.064], [-7.132, -9.841, 9.253], [-6.242, -4.766, 9.253], [-8.022, -14.916, 9.253], [-3.964, -9.083, 9.964], [-3.073, -4.007, 9.964], [-4.854, -14.158, 9.964], [-3.526, -6.544, 9.966], [-2.636, -1.468, 9.966], [-4.416, -11.619, 9.966], [-7.798, -5.797, 10.75], [-6.903, -0.728, 10.736], [-8.689, -10.879, 10.744], [-1.466, -8.215, 10.926], [-0.575, -3.142, 10.925], [-2.354, -13.292, 10.933], [-6.026, -10.05, 11.65], [-5.125, -4.97, 11.665], [-6.914, -15.122, 11.646], [-6.349, -7.4, 11.778], [-5.482, -2.334, 11.793], [-7.274, -12.482, 11.805], [-3.085, -6.602, 12.529], [-2.198, -1.528, 12.488], [-3.988, -11.686, 12.51], [-3.561, -9.152, 12.477], [-2.646, -4.082, 12.514], [-4.441, -14.226, 12.471], [-7.838, -8.384, 13.572], [-7.051, -3.257, 13.662], [-8.863, -13.417, 13.708], [-8.036, -5.719, 13.367], [-7.151, -0.634, 13.334], [-8.955, -10.794, 13.352], [-5.14, -7.568, 14.125], [-4.237, -2.483, 14.146], [-6.025, -12.668, 14.151], [-6.355, -9.991, 14.49], [-5.562, -4.886, 14.516], [-7.311, -15.045, 14.45], [-3.045, -9.206, 14.89], [-2.109, -4.116, 14.946], [-3.936, -14.338, 14.962], [-2.433, -6.864, 14.911], [-1.648, -1.656, 14.838], [-3.408, -11.873, 14.924], [-10.934, -10.33, 17.49], [-7.282, -8.033, 17.074], [-11.281, -5.778, 17.197], [-10.741, -14.655, 17.639], [-14.433, -12.499, 17.154], [-10.27, -19.085, 17.22], [-14.39, -17.012, 17.292], [-12.182, -12.545, 19.224], [-8.229, -10.295, 18.838], [-12.385, -8.034, 18.971], [-11.856, -17.113, 18.947], [-8.008, -14.699, 18.914], [-8.757, -6.042, 18.941], [-15.446, -19.046, 19.297], [-13.361, -10.634, 21.902], [-9.77, -8.458, 21.902], [-6.179, -6.283, 21.902], [-13.054, -14.984, 21.902], [-9.463, -12.809, 21.902], [-12.748, -19.334, 21.902], [-9.156, -17.159, 21.902], [-10.865, -10.634, 23.514], [-7.274, -8.458, 23.514], [-11.172, -6.283, 23.514], [-10.558, -14.984, 23.514], [-14.456, -12.809, 23.514], [-10.251, -19.334, 23.514], [-14.149, -17.159, 23.514], [-11.96, -12.809, 25.913], [-8.368, -10.634, 25.913], [-12.266, -8.458, 25.913], [-11.653, -17.159, 25.913], [-8.062, -14.984, 25.913], [-8.675, -6.283, 25.913], [-15.244, -19.334, 25.913], [-13.361, -10.634, 27.526], [-9.77, -8.458, 27.526], [-6.179, -6.283, 27.526], [-13.054, -14.984, 27.526], [-9.463, -12.809, 27.526], [-12.748, -19.334, 27.526], [-9.156, -17.159, 27.526]]}, "structure_relaxed_by_DFT": {"cell_angstrom": [[-7.489, 0.0, 0.0], [-2.671, -15.226, 0.0], [0.0, 0.0, 33.026]], "elements": ["Si", "Si", "Si", "Hf", "Hf", "Hf", "Hf", "Hf", "Hf", "Si", "Si", "Si", "Si", "Si", "Si", "Si", "Si", "Si", "Si", "Si", "Si", "Hf", "Hf", "Hf", "Hf", "Hf", "Hf", "Si", "Si", "Si", "Si", "Si", "Si", "Si", "Si", "Si", "Si", "Si", "Si", "Hf", "Hf", "Hf", "Hf", "Hf", "Hf", "Si", "Si", "Si", "Si", "Si", "Si", "Si", "Si", "Si", "Si", "Si", "Si", "Hf", "Hf", "Hf", "Hf", "Hf", "Hf", "Si", "Si", "Si", "Si", "Si", "Si", "Si", "Si", "Si", "Bi", "Bi", "Bi", "Bi", "Bi", "Bi", "Bi", "Bi", "Bi", "Bi", "Bi", "Bi", "Bi", "Bi", "Bi", "Bi", "Bi", "Bi", "Bi", "Bi", "Bi", "Bi", "Bi", "Bi", "Bi", "Bi", "Bi", "Bi", "Bi", "Bi", "Bi", "Bi", "Bi", "Bi", "Bi", "Bi", "Bi", "Bi", "Bi", "Bi", "Bi", "Bi"], "positions_angstrom": [[-1.047, -5.669, 5.5], [-0.157, -0.594, 5.5], [-1.937, -10.744, 5.5], [-2.273, -8.102, 5.962], [-1.383, -3.026, 5.962], [-3.164, -13.177, 5.962], [-6.96, -9.94, 6.672], [-6.069, -4.864, 6.672], [-7.85, -15.015, 6.672], [-7.152, -7.3, 6.435], [-6.262, -2.225, 6.435], [-8.042, -12.376, 6.435], [-3.959, -6.479, 7.382], [-3.069, -1.404, 7.382], [-4.849, -11.555, 7.382], [-4.429, -9.022, 7.366], [-3.539, -3.947, 7.366], [-5.32, -14.098, 7.366], [-8.587, -8.275, 8.247], [-7.697, -3.2, 8.247], [-9.478, -13.35, 8.247], [-1.446, -5.623, 8.323], [-0.556, -0.548, 8.323], [-2.336, -10.699, 8.323], [-6.022, -7.407, 9.064], [-5.132, -2.331, 9.064], [-6.912, -12.482, 9.064], [-7.132, -9.841, 9.253], [-6.242, -4.766, 9.253], [-8.022, -14.916, 9.253], [-3.964, -9.083, 9.964], [-3.073, -4.007, 9.964], [-4.854, -14.158, 9.964], [-3.526, -6.544, 9.966], [-2.636, -1.468, 9.966], [-4.416, -11.619, 9.966], [-7.785, -5.797, 10.761], [-6.884, -0.728, 10.753], [-8.679, -10.871, 10.768], [-1.456, -8.216, 10.917], [-0.563, -3.147, 10.921], [-2.348, -13.294, 10.925], [-6.037, -10.03, 11.662], [-5.134, -4.952, 11.662], [-6.925, -15.101, 11.657], [-6.356, -7.377, 11.8], [-5.492, -2.31, 11.838], [-7.287, -12.459, 11.833], [-3.082, -6.591, 12.496], [-2.195, -1.528, 12.484], [-3.984, -11.674, 12.491], [-3.542, -9.14, 12.469], [-2.638, -4.068, 12.492], [-4.427, -14.217, 12.456], [-7.798, -8.346, 13.591], [-7.008, -3.23, 13.668], [-8.815, -13.386, 13.698], [-8.016, -5.694, 13.405], [-7.125, -0.609, 13.368], [-8.937, -10.768, 13.417], [-5.11, -7.538, 14.149], [-4.197, -2.47, 14.201], [-6.016, -12.65, 14.168], [-6.316, -9.96, 14.509], [-5.509, -4.849, 14.52], [-7.297, -15.01, 14.48], [-3.068, -9.187, 14.903], [-2.161, -4.136, 14.961], [-4.013, -14.362, 14.913], [-2.484, -6.799, 14.89], [-1.638, -1.643, 14.856], [-3.444, -11.895, 14.905], [-10.932, -10.406, 17.445], [-7.267, -8.148, 17.179], [-11.256, -5.973, 17.371], [-10.642, -14.736, 17.575], [-14.394, -12.577, 17.164], [-10.316, -19.106, 17.248], [-14.3, -17.046, 17.305], [-12.116, -12.664, 19.201], [-8.265, -10.437, 18.872], [-12.396, -8.219, 19.097], [-11.813, -17.121, 19.029], [-7.935, -14.762, 18.963], [-8.683, -6.1, 19.022], [-15.4, -19.117, 19.226], [-13.378, -10.616, 21.707], [-9.787, -8.441, 21.707], [-6.196, -6.266, 21.707], [-13.071, -14.967, 21.707], [-9.48, -12.792, 21.707], [-12.764, -19.317, 21.707], [-9.173, -17.142, 21.707], [-10.882, -10.616, 23.319], [-7.29, -8.441, 23.319], [-11.188, -6.266, 23.319], [-10.575, -14.967, 23.319], [-14.473, -12.792, 23.319], [-10.268, -19.317, 23.319], [-14.166, -17.142, 23.319], [-11.976, -12.792, 25.718], [-8.385, -10.616, 25.718], [-12.283, -8.441, 25.718], [-11.669, -17.142, 25.718], [-8.078, -14.967, 25.718], [-8.692, -6.266, 25.718], [-15.261, -19.317, 25.718], [-13.378, -10.616, 27.331], [-9.787, -8.441, 27.331], [-6.196, -6.266, 27.331], [-13.071, -14.967, 27.331], [-9.48, -12.792, 27.331], [-12.764, -19.317, 27.331], [-9.173, -17.142, 27.331]]}, "work_of_adhesion_is_capped": "The calculated work to part is larger than the metal's own work of cohesion, so the work of adhesion is the latter. The work to part is the interface's, and a margin of under about 0.1 J/m² doesn't settle which would break first.", "run_times": ["search of a film's placings with PET-MAD (114 atoms): 95 s on 16 vCPUs (AMD EPYC).", "r²SCAN+rVV10 relaxation of a slab, 5 runs (42 to 114 atoms): 60 to 460 s each on 16 vCPUs (AMD EPYC)."]}